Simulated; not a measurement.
{"formula": "TiOF2", "space_group": "C222_1", "property": "phonon spectrum", "method": {"name": "harmonic phonons by finite displacements in r²SCAN+rVV10", "program": "The DFT code for the forces and phonopy 4.13 for the interpolation, with our own scripts for the force constants and sums", "known_error": "In our tests of r²SCAN on insulators without moments, the highest optical frequency at Γ, without any longitudinal shift, was typically 1.3% from the measured one (91 crystals) and the entropy at 298 K 1.2% (62), with nine in ten within about 6 and 4%, but one soft polar mode was 30% too low."}, "notes": ["The force constants are from frozen waves at 6 distinct wavevectors, on a superlattice that is at least 9 Å across. One further wave was calculated apart, and the interpolation doesn't use it.", "The LO–TO splitting is from Born charges and ε∞ found by perturbation theory with r²SCAN.", "The optical frequencies at Γ are without the shift of the longitudinal modes.", "The sums over the modes are given whether or not the crystal survives to each temperature, and leave out anharmonicity and thermal expansion.", "An instability between the calculated wavevectors could be missed, as could a weak one to a uniform strain.", "The Debye temperature is that of a Debye spectrum with the same mean frequency, and can lie far from the usual one, which rests on the sound waves.", "The dispersion's lines are in the reciprocal axes of the conventional cell, and run from Γ up to the wave that doubles the primitive cell. A point with * is interpolated, which is least sure for the lowest branches, and can make a real mode imaginary. At ζ = 0 the longitudinal modes have their shift for that direction. On a superlattice under 10 Å across, a low mode with * can be off by half or more, as one was in our test of HfVGe. Here the interpolation may well make the lowest modes too soft.", "Wavevectors q are in the reciprocal axes of the conventional cell. After ≡ comes the shortest equivalent one.", "The remaining notes are on the crystal's structure and ground state.", "In a wide-gap oxide of Ti, V, Nb, Ta, Mo or W, the gap in r²SCAN+rVV10 is typically 0 to 15% below the measured edge of absorption, by our tests."], "caution": "Some of these results are doubtful; see the notes after them.", "structure": {"cell": {"a": 4.913, "b": 8.72, "c": 9.029}, "sites": [["Ti", "8c", 0.2228, 0.1548, 0.3774], ["O", "4a", 0.6933, 0, 0], ["O", "4b", 0, 0.6515, 0.25], ["F", "4b", 0, 0.0202, 0.25], ["F", "4b", 0, 0.2958, 0.25], ["F", "8c", 0.1315, 0.1848, 0.9941]], "relaxed_in": "r²SCAN+rVV10", "starting_structure": "a calculated one from the Materials Project"}, "values": {"has_imaginary_modes": false, "highest_frequency_cm-1": 1031, "optical_frequencies_at_gamma_cm-1": [74, 108, 137, 151, 166, 166, 168, 186, 204, 206, 227, 231, 245, 249, 263, 265, 276, 284, 291, 294, 306, 312, 319, 338, 349, 353, 361, 383, 387, 407, 415, 418, 451, 478, 485, 490, 499, 508, 533, 536, 549, 554, 919, 927, 945], "highest_longitudinal_frequency_at_gamma_cm-1": 1031, "frequencies_at_zone_boundary_cm-1": {"q = (0, 0, 1/2)": [53, 53, 82, 82, 127, 127, 141, 141, 165, 165, 193, 193, 227, 227, 257, 257, 261, 261, 267, 267, 301, 301, 306, 306, 327, 327, 337, 337, 361, 361, 388, 388, 412, 412, 435, 435, 478, 478, 510, 510, 521, 521, 543, 543, 919, 919, 948, 948], "q = (1, 0, 0) ≡ (0, 1, 0)": [56, 92, 93, 104, 126, 128, 151, 158, 165, 167, 188, 190, 191, 206, 242, 252, 256, 264, 267, 276, 290, 291, 293, 296, 310, 315, 331, 334, 340, 369, 372, 409, 410, 415, 431, 446, 480, 490, 499, 511, 521, 544, 559, 576, 651, 871, 933, 963], "q = (1, 0, 1/2) ≡ (0, 1, 1/2)": [73, 73, 93, 93, 132, 132, 157, 157, 176, 176, 191, 191, 230, 230, 235, 235, 245, 245, 256, 256, 279, 279, 298, 298, 313, 313, 333, 333, 360, 360, 398, 398, 413, 413, 431, 431, 472, 472, 513, 513, 541, 541, 568, 568, 758, 758, 958, 958], "q = (1/2, 1/2, 0)": [78, 83, 110, 110, 132, 144, 151, 155, 184, 187, 192, 206, 207, 214, 224, 232, 248, 251, 256, 262, 262, 281, 289, 296, 310, 324, 326, 350, 353, 369, 384, 395, 404, 420, 443, 473, 481, 489, 493, 494, 546, 546, 576, 576, 587, 846, 942, 987], "q = (1/2, 1/2, 1/2)": [82, 82, 113, 113, 140, 140, 162, 162, 180, 180, 197, 197, 207, 207, 227, 227, 252, 252, 265, 265, 271, 271, 288, 288, 316, 316, 340, 340, 356, 356, 388, 388, 403, 403, 457, 457, 463, 463, 522, 522, 540, 540, 559, 559, 745, 745, 970, 970]}, "dispersion_cm-1": {"(ζ, 0, 0)": {"ζ = 0": [0, 0, 0, 74, 108, 137, 151, 166, 166, 168, 191, 204, 206, 227, 231, 249, 263, 264, 276, 283, 291, 294, 295, 306, 312, 319, 338, 349, 361, 366, 383, 387, 415, 418, 446, 451, 477, 485, 490, 505, 533, 536, 549, 554, 651, 919, 927, 1032], "ζ = 1/2*": [66, 87, 103, 116, 121, 143, 152, 156, 182, 184, 194, 199, 209, 213, 227, 231, 241, 257, 258, 266, 272, 276, 295, 304, 307, 314, 325, 344, 361, 363, 386, 402, 411, 415, 452, 472, 480, 484, 488, 501, 545, 554, 563, 567, 594, 848, 949, 981], "ζ = 1": [56, 92, 93, 104, 126, 128, 151, 158, 165, 167, 188, 190, 191, 206, 242, 252, 256, 264, 267, 276, 290, 291, 293, 296, 310, 315, 331, 334, 340, 369, 372, 409, 410, 415, 431, 446, 480, 490, 499, 511, 521, 544, 559, 576, 651, 871, 933, 963]}, "(0, ζ, 0)": {"ζ = 0": [0, 0, 0, 74, 108, 137, 151, 166, 166, 168, 186, 204, 206, 227, 231, 245, 249, 265, 265, 276, 284, 291, 296, 306, 314, 319, 340, 349, 353, 361, 383, 395, 407, 415, 418, 463, 477, 485, 499, 508, 512, 533, 549, 554, 677, 927, 945, 996], "ζ = 1/2": [42, 55, 71, 93, 109, 140, 154, 155, 166, 173, 174, 199, 200, 228, 231, 243, 254, 262, 276, 281, 283, 290, 292, 302, 311, 316, 337, 340, 346, 369, 371, 406, 409, 414, 422, 457, 478, 492, 503, 506, 507, 546, 547, 574, 660, 892, 960, 965], "ζ = 1": [56, 92, 93, 104, 126, 128, 151, 158, 165, 167, 188, 190, 191, 206, 242, 252, 256, 264, 267, 276, 290, 291, 293, 296, 310, 315, 331, 334, 340, 369, 372, 409, 410, 415, 431, 446, 480, 490, 499, 511, 521, 544, 559, 576, 651, 871, 933, 963]}, "(0, 0, ζ)": {"ζ = 0": [0, 0, 0, 74, 112, 137, 151, 166, 168, 186, 198, 206, 221, 231, 245, 249, 253, 263, 265, 284, 286, 294, 306, 312, 319, 331, 338, 350, 353, 368, 383, 387, 407, 418, 419, 451, 485, 490, 497, 499, 508, 533, 536, 554, 919, 919, 945, 951], "ζ = 1/4*": [28, 45, 64, 72, 104, 138, 147, 160, 168, 180, 183, 204, 230, 231, 238, 251, 257, 262, 269, 280, 291, 299, 307, 310, 323, 329, 332, 347, 357, 365, 385, 388, 409, 415, 424, 446, 481, 482, 503, 509, 511, 530, 537, 551, 919, 919, 946, 950], "ζ = 1/2": [53, 53, 82, 82, 127, 127, 141, 141, 165, 165, 193, 193, 227, 227, 257, 257, 261, 261, 267, 267, 301, 301, 306, 306, 327, 327, 337, 337, 361, 361, 388, 388, 412, 412, 435, 435, 478, 478, 510, 510, 521, 521, 543, 543, 919, 919, 948, 948]}}, "density_of_states": {"bin_width_cm-1": 100, "percent_of_modes": [5, 19, 24, 18, 14, 11, 1, 1, 2, 4, 0]}, "mean_frequency_cm-1": 352, "mean_frequency_by_element_cm-1": {"Ti": 346, "O": 431, "F": 315}, "debye_temperature_of_the_mean_frequency_K": 675, "widest_gap_cm-1": 0, "zero_point_energy_meV_per_atom": 65.4, "vibrational_free_energy_meV_per_atom": {"50 K": 65, "100 K": 64, "200 K": 55, "298 K": 39, "600 K": -48, "1000 K": -218}, "vibrational_entropy_J_per_K_mol_atoms": {"50 K": 1.1, "100 K": 4.4, "200 K": 12.5, "298 K": 19.5, "600 K": 34.6, "1000 K": 46.7}, "isochoric_heat_capacity_J_per_K_mol_atoms": {"50 K": 2.5, "100 K": 7.8, "200 K": 15.6, "298 K": 19.4, "600 K": 23.2, "1000 K": 24.3}, "isochoric_specific_heat_at_298_K_J_per_g_K": 0.76, "mean_on_site_force_constant_N_per_m": {"Ti": 450, "O": 253, "F": 134}, "rms_displacement_along_one_axis_at_298_K_Å": null, "rms_displacement_along_one_axis_at_0_K_Å": null, "rms_displacement_by_axis_at_298_K_Å": null}, "ground_state": {"method": "r²SCAN+rVV10", "program": "dft", "energy_above_hull_meV_per_atom": 16, "magnetic_order": "none"}, "notes_on_the_results": {"notes": ["No mode is imaginary at the wavevectors that were calculated. Between them the interpolation dips to 39i cm⁻¹ in a few modes, which is probably its own error. Calculated directly at q = (0, 1/2, 0), where it gave 36i, the lowest mode is 42 cm⁻¹. At its other dips, calculated directly, the lowest mode is 44 cm⁻¹ at q = (1/4, 0, 0).", "The zone's boundary is listed only where a wave doubles the cell. The softest mode there has 47% of its kinetic energy on Ti, 38% on F and 15% on O, and moves the atoms mostly along b.", "The spectrum has no gap wider than 6 cm⁻¹.", "The displacements are unsettled and may be far off, and the sums at 50 to 200 K are less sure than the rest, since they rest on the longest waves, which the interpolation makes too soft.", "The remaining notes are on the crystal's structure and ground state.", "The crystal's relaxation began in space group P2_1 with 16 atoms in the primitive cell, and ended within 0.03 Å of the higher symmetry of space group C222_1.", "The crystal's strongest bonds, judged by their lengths, formed layers before its relaxation, and now form a three-dimensional network.", "The crystal lies 16 meV per atom above another structure of this formula, one from our own calculations in space group P3_121."]}, "run_times": {"this_property": ["r²SCAN+rVV10 single point, 30 runs (16 atoms): from 13 s (48 k-points) to 42 s (64 k-points) on 4 vCPUs (Intel Xeon), summing to 17 min.", "r²SCAN+rVV10 single point, 113 runs: from 7 s (32 atoms, 32 k-points) to 2.1 min (128 atoms, 8 k-points) on 16 vCPUs, summing to 33 min.", "r²SCAN DFPT permittivity and Born charges with their ground state (16 atoms, 48 k-points, further k-points of its own for the field's response): 13 s on 16 vCPUs (Intel Xeon).", "phonopy, phonon spectrum and thermal properties from given force constants (16 atoms): 13 s on 4 vCPUs (Intel Xeon).", "phonopy, phonon density of states from given force constants (16 atoms): 5 s on 4 vCPUs (Intel Xeon).", "phonopy, phonon dispersion from given force constants (16 atoms): 2 s on 4 vCPUs (Intel Xeon).", "Together these used 10 vCPU-hours."]}}